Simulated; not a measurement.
{"material": "Pm-3m FeCo(110) on I4/mmm ZrAl₃(101)", "family": "joints between two conductors", "design": {"substrate": "ZrAl3", "film": "FeCo", "fit": 1}, "method": "One abrupt interface between two stoichiometric slabs in vacuum, at 0 K, with the film strained to the substrate. Indices are on the axes of each space group's standard setting. Each crystal was relaxed beforehand in r²SCAN+rVV10 in VASP. The learned potential PET-MAD ranked its faces and endings, and with D3 chose the arrangement, and but for magnetic metals and some other magnets set the film's thinning and inner displacements and each slab's far face, which DFT holds as they are. r²SCAN+rVV10 in our DFT code (PAW, 480 eV, dipole correction) relaxed up to 6 Å on each side of the interface, and the same atoms of each slab alone, for up to three pairs of endings. The values are those of the pair with the highest work of separation less the cost of its two cuts, which is the potential's less what the bare slabs gain in DFT.", "check_against_measurements": {"summary": "The works were compared with published values for 30 pairs. The 6 pairs of solid elements, whose values rest on estimated surface energies, were 0.27 J/m² off (root mean square), but the 24 of a metal on a carbide, nitride or boride, mostly measured as liquid drops and then raised by 28% (the median by which the solid metals' calculated surface energies exceed their liquids' measured surface tensions), were 1.3 J/m² too high on average, and their differences hardly beat predicting none (1.15 against 1.26 J/m²). The work functions of 41 faces, nearly all of elements, were 0.31 eV off, and 0.11 eV too low on average. Works between other compounds, and the distance, are unchecked. About a fifth of the library was added after this comparison: most of its magnets, ordered alloys and semimetals, every crystal of over 24 atoms, and those with Pr, Nd or a noble gas.", "properties": {"work of separation": {"bar": "missed, with an error in a change of 1.18 J/m², against a bar of 0.45 and 1.44 for predicting no change", "least_change_taken_as_resolved": "1.45 J/m²"}, "contact potential": {"bar": "missed, with an error in a change of 0.41 eV, against a bar of 0.30 and 0.82 for predicting no change", "least_change_taken_as_resolved": "0.45 eV"}}}, "warnings": ["Nothing tests how far the two crystals would react in time, or whether this interface could be grown. Other faces, endings or oxygen contents can give very different values."], "substrate": {"formula": "ZrAl3", "space_group": "I4/mmm", "lattice_lengths_A": [3.994, 3.994, 17.179], "face": "(101)", "cells_in_the_ending": 1, "outer_planes_before_relaxing": "Al, Al at 0.5 Å, Al at 1.0 Å, Zr at 1.5 Å", "on_the_relaxed_bare_face": "each element's outermost atom lies at a depth of 0.0 Å for Al and 1.4 Å for Zr", "bare_work_function_eV": 4.73}, "film": {"formula": "FeCo", "space_group": "Pm-3m", "lattice_lengths_A": [2.828, 2.828, 2.828], "face": "(110)", "cells_in_the_ending": 1, "outer_planes_before_relaxing": "FeCo, FeCo at 2.0 Å", "on_the_relaxed_bare_face": "each element's outermost atom lies at a depth of 0.0 Å for Fe and 0.0 Å for Co", "note": "The lattice lengths are the unstrained crystal's, and the bare levels the strained film's.", "bare_work_function_eV": 4.98}, "fit": "6 cells of FeCo(110) on 2 of ZrAl₃(101), with [1-10] along [010], in 70.4 Å² and 120 atoms; the film is strained by +4.0% and −0.1% in the plane and −2.1% along its normal", "values": {"work_of_separation_J_per_m2": 3.44, "shortest_distance_across_A": 2.32, "contact_potential_eV": 0.25}, "standard_errors": {"work_of_separation_J_per_m2": 0.05, "contact_potential_eV": 0.28, "shortest_distance_across_A": 0.02}, "definitions": {"work_of_separation_J_per_m2": "The energy to part the interface into two relaxed slabs, with the film still strained.", "shortest_distance_across_A": "The shortest distance between an atom of the substrate and one of the film.", "contact_potential_eV": "The film's work function less the substrate's, on the bare faces that join.", "standard_errors": "Rough allowances for tied endings, a field in a slab, charge in r²SCAN's bands or a semimetal's gap on the k-mesh. They aren't statistical, and leave out the method's own error."}, "search": ["the learned potential PET-MAD, with D3's dispersion, relaxed 30 placings of 3 pairs of endings, and has a work of separation of 3.72 J/m² for this one", "ZrAl₃ ends, before relaxing and in one cell of its face, in Al, Al at 0.5 Å, Al at 1.0 Å, Zr at 1.5 Å", "FeCo ends, before relaxing and in one cell of its face, in FeCo, FeCo at 2.0 Å", "the potential has no spin, and was given Cr in place of Fe and Ni in place of Co", "in the search, ferromagnetic FeCo kept its bulk's structure throughout"], "other_endings": ["in the same DFT with ZrAl₃ ending in Al, Al at 0.5 Å, Zr at 1.0 Å, Al at 1.5 Å, which ranks 0.10 J/m² behind: contact potential +0.82 eV and work of separation 3.34 J/m², with a bare work function of 4.16 eV for ZrAl₃ and Co–Al nearest across (its joined cell's furthest atom, of Al, moved 0.63 Å)", "in the same DFT with ZrAl₃ ending in Al, Zr at 0.5 Å, Al at 1.0 Å, Zr at 1.4 Å, which ranks 0.11 J/m² behind: contact potential +0.74 eV and work of separation 3.40 J/m², with a bare work function of 4.24 eV for ZrAl₃ and Co–Al nearest across (its joined cell's furthest atom, of Al, moved 0.45 Å)", "another pair of endings ties with the first, in this ranking or in the potential's alone, so its values could have come first"], "bonding": "shortest distance across 2.32 Å (Co–Al, the film's atom first); contacts within 1.17 times their covalent radii and 0.7 Å of both atoms' shortest: Co–Al 14.2 per nm² at 2.32–2.69 Å, Fe–Al 11.4 per nm² at 2.33–2.79 Å, Co–Zr 2.8 per nm² at 2.86 Å, Fe–Zr 2.8 per nm² at 2.96–2.97 Å", "structure": {"cell_A": [[3.994, 0.0, 0.0], [0.0, 17.637, 0.0], [0.0, 0.0, 35.84]], "symbols": "Al Al Zr Al Zr Al Al Al Al Al Zr Al Zr Al Al Al Al Al Zr Al Zr Al Al Al Al Al Zr Al Zr Al Al Al Al Al Zr Al Zr Al Al Al Al Al Zr Al Zr Al Al Al Fe Co Fe Co Fe Co Fe Co Fe Co Fe Co Fe Co Fe Co Fe Co Fe Co Fe Co Fe Co Fe Co Fe Co Fe Co Fe Co Fe Co Fe Co Fe Co Fe Co Fe Co Fe Co Fe Co Fe Co Fe Co Fe Co Fe Co Fe Co Fe Co Fe Co Fe Co Fe Co Fe Co Fe Co Fe Co Fe Co", "substrate_atoms": 48, "positions_from_the_learned_potential_A": [[2.0, 6.02, 6.74], [3.99, 7.52, 7.35], [3.99, 0.67, 7.71], [2.0, 2.68, 7.93], [3.99, 4.72, 8.49], [2.0, 6.91, 9.24], [2.0, 0.26, 9.63], [3.99, 2.29, 10.01], [2.0, 4.33, 10.48], [3.99, 6.42, 11.06], [2.0, 8.65, 11.57], [2.0, 1.81, 12.0], [0.01, 3.76, 12.48], [1.98, 5.93, 12.95], [3.94, 8.06, 13.4], [0.07, 1.39, 14.01], [2.04, 3.44, 14.61], [3.94, 5.48, 14.94], [1.88, 7.66, 15.23], [2.15, 0.88, 15.84], [0.12, 2.88, 16.73], [1.88, 5.18, 17.04], [3.69, 7.13, 17.27], [0.31, 0.16, 17.49], [3.99, 14.84, 6.74], [2.0, 16.34, 7.35], [2.0, 9.49, 7.71], [3.99, 11.5, 7.93], [2.0, 13.54, 8.49], [3.99, 15.73, 9.24], [3.99, 9.08, 9.63], [2.0, 11.11, 10.01], [3.99, 13.15, 10.48], [2.0, 15.24, 11.06], [0.0, 17.47, 11.57], [3.99, 10.63, 12.0], [1.99, 12.58, 12.48], [0.02, 14.75, 12.95], [2.06, 16.87, 13.4], [1.92, 10.21, 14.01], [3.95, 12.26, 14.61], [2.05, 14.3, 14.94], [0.12, 16.48, 15.23], [3.84, 9.7, 15.84], [1.88, 11.71, 16.74], [0.12, 14.01, 17.04], [2.31, 15.96, 17.27], [1.68, 8.98, 17.49], [2.99, 13.24, 29.1], [0.99, 14.71, 29.1], [0.99, 13.24, 27.14], [2.99, 14.71, 27.14], [2.99, 13.24, 25.18], [0.99, 14.71, 25.18], [0.99, 13.24, 23.23], [2.99, 14.71, 23.23], [2.99, 13.24, 21.27], [0.99, 14.71, 21.27], [0.99, 13.24, 19.31], [2.99, 14.71, 19.31], [2.99, 16.18, 29.1], [0.99, 0.01, 29.1], [0.99, 16.18, 27.14], [2.99, 0.01, 27.14], [2.99, 16.18, 25.18], [0.99, 0.01, 25.18], [0.99, 16.18, 23.23], [2.99, 0.01, 23.23], [2.99, 16.18, 21.27], [0.99, 0.01, 21.27], [0.99, 16.18, 19.31], [2.99, 0.01, 19.31], [2.99, 1.48, 29.1], [0.99, 2.95, 29.1], [0.99, 1.48, 27.14], [2.99, 2.95, 27.14], [2.99, 1.48, 25.18], [0.99, 2.95, 25.18], [0.99, 1.48, 23.23], [2.99, 2.95, 23.23], [2.99, 1.48, 21.27], [0.99, 2.95, 21.27], [0.99, 1.48, 19.31], [2.99, 2.95, 19.31], [2.99, 4.42, 29.1], [0.99, 5.89, 29.1], [0.99, 4.42, 27.14], [2.99, 5.89, 27.14], [2.99, 4.42, 25.18], [0.99, 5.89, 25.18], [0.99, 4.42, 23.23], [2.99, 5.89, 23.23], [2.99, 4.42, 21.27], [0.99, 5.89, 21.27], [0.99, 4.42, 19.31], [2.99, 5.89, 19.31], [2.99, 7.36, 29.1], [0.99, 8.83, 29.1], [0.99, 7.36, 27.14], [2.99, 8.83, 27.14], [2.99, 7.36, 25.18], [0.99, 8.83, 25.18], [0.99, 7.36, 23.23], [2.99, 8.83, 23.23], [2.99, 7.36, 21.27], [0.99, 8.83, 21.27], [0.99, 7.36, 19.31], [2.99, 8.83, 19.31], [2.99, 10.3, 29.1], [0.99, 11.77, 29.1], [0.99, 10.3, 27.14], [2.99, 11.77, 27.14], [2.99, 10.3, 25.18], [0.99, 11.77, 25.18], [0.99, 10.3, 23.23], [2.99, 11.77, 23.23], [2.99, 10.3, 21.27], [0.99, 11.77, 21.27], [0.99, 10.3, 19.31], [2.99, 11.77, 19.31]], "relaxed_positions_A": [[2.0, 6.02, 6.74], [3.99, 7.52, 7.35], [3.99, 0.67, 7.71], [2.0, 2.68, 7.93], [3.99, 4.72, 8.49], [2.0, 6.91, 9.24], [2.0, 0.26, 9.63], [3.99, 2.29, 10.01], [2.0, 4.33, 10.48], [3.99, 6.42, 11.06], [2.0, 8.65, 11.57], [2.0, 1.81, 12.0], [-0.02, 3.78, 12.46], [1.97, 5.95, 12.95], [3.97, 8.08, 13.44], [-0.02, 1.39, 13.98], [1.94, 3.45, 14.54], [3.92, 5.51, 14.92], [1.95, 7.7, 15.31], [1.94, 0.88, 15.87], [-0.07, 2.89, 16.59], [1.8, 5.1, 16.96], [3.76, 6.98, 17.3], [-0.24, 0.27, 17.64], [3.99, 14.84, 6.74], [2.0, 16.34, 7.35], [2.0, 9.49, 7.71], [3.99, 11.5, 7.93], [2.0, 13.54, 8.49], [3.99, 15.73, 9.24], [3.99, 9.08, 9.63], [2.0, 11.11, 10.01], [3.99, 13.15, 10.48], [2.0, 15.24, 11.06], [0.0, 17.47, 11.57], [3.99, 10.63, 12.0], [2.02, 12.6, 12.46], [0.03, 14.77, 12.95], [2.02, 16.9, 13.44], [2.02, 10.21, 13.98], [4.05, 12.27, 14.54], [2.07, 14.32, 14.91], [0.04, 16.51, 15.31], [4.06, 9.71, 15.87], [2.07, 11.72, 16.59], [0.18, 13.92, 16.96], [2.22, 15.8, 17.3], [2.25, 9.11, 17.64], [2.98, 12.5, 29.11], [0.98, 13.97, 29.11], [0.98, 12.5, 27.15], [2.98, 13.97, 27.15], [2.98, 12.5, 25.19], [0.98, 13.97, 25.19], [0.95, 12.52, 23.22], [2.94, 13.95, 23.22], [2.88, 12.51, 21.18], [0.88, 13.96, 21.2], [0.78, 12.51, 19.14], [2.77, 13.96, 19.16], [2.98, 15.44, 29.11], [0.98, -0.73, 29.11], [0.98, 15.44, 27.15], [2.98, -0.73, 27.15], [2.98, 15.44, 25.19], [0.98, -0.73, 25.19], [0.95, 15.43, 23.22], [2.96, -0.74, 23.23], [2.89, 15.37, 21.27], [0.93, -0.75, 21.29], [0.74, 15.48, 19.21], [2.84, -0.78, 19.51], [2.98, 0.74, 29.11], [0.98, 2.21, 29.11], [0.98, 0.74, 27.15], [2.98, 2.21, 27.15], [2.98, 0.74, 25.19], [0.98, 2.21, 25.19], [0.99, 0.75, 23.22], [3.0, 2.23, 23.23], [3.0, 0.77, 21.29], [1.05, 2.28, 21.27], [1.15, 0.85, 19.42], [3.14, 2.19, 19.25], [2.98, 3.68, 29.11], [0.98, 5.15, 29.11], [0.98, 3.68, 27.15], [2.98, 5.15, 27.15], [2.98, 3.68, 25.19], [0.98, 5.15, 25.19], [1.01, 3.7, 23.22], [3.01, 5.13, 23.23], [3.07, 3.69, 21.18], [1.08, 5.14, 21.21], [1.18, 3.7, 19.15], [3.18, 5.14, 19.17], [2.98, 6.62, 29.11], [0.98, 8.09, 29.11], [0.98, 6.62, 27.15], [2.98, 8.09, 27.15], [2.98, 6.62, 25.19], [0.98, 8.09, 25.19], [1.01, 6.61, 23.22], [2.99, 8.08, 23.23], [3.06, 6.55, 21.27], [1.03, 8.07, 21.29], [1.22, 6.65, 19.22], [3.1, 8.03, 19.51], [2.98, 9.56, 29.11], [0.98, 11.03, 29.11], [0.98, 9.56, 27.15], [2.98, 11.03, 27.15], [2.98, 9.56, 25.19], [0.98, 11.03, 25.19], [0.97, 9.57, 23.22], [2.95, 11.05, 23.22], [2.95, 9.58, 21.29], [0.91, 11.09, 21.26], [0.8, 9.66, 19.4], [2.82, 11.01, 19.25]], "largest_force_eV_per_A": 0.067}, "run_times": ["structure search with the learned potential PET-MAD and D3 (120 atoms): 160 s on 16 vCPUs (AMD EPYC).", "r²SCAN+rVV10 relaxation of a slab in our DFT code, 8 runs (48 to 120 atoms): 60 to 3,723 s each on 16 vCPUs (AMD EPYC, Intel Xeon).", "r²SCAN+rVV10 single point of a slab in our DFT code, 3 runs (120 atoms): 399 to 548 s each on 60 vCPUs (AMD EPYC, Intel Xeon).", "r²SCAN+rVV10 single point of a slab in our DFT code, 4 runs (48 to 72 atoms): 25 to 37 s each on 16 vCPUs (AMD EPYC).", "r²SCAN+rVV10 single point of a slab in our DFT code, with no result as it stopped with an error, 6 runs: 313 to 540 s each on 16 vCPUs (AMD EPYC, Intel Xeon)."]}